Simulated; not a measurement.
{"material": "Ag on AlN(0001)", "family": "contacts to nitride semiconductors", "design": {"semiconductor": "AlN", "face": "(0001)", "contact": "Ag"}, "name": "Ag on AlN(0001)", "semiconductor": "AlN", "semiconductor_face": "(0001)", "contact": "Ag", "contact_structure": "fcc", "contact_space_group": "Fm-3m", "spin": "none, so any magnetic order is left out", "terminating_element": null, "segregated_element": null, "method": "Periodic cells of alternating semiconductor and contact, each with two interfaces and its own orientation of the contact, which takes the strain. The learned potential PET-MAD chose each cell's endings and arrangement. Our DFT code then relaxed all but the semiconductor's middle in r²SCAN (PAW, 480 eV). A barrier joins r²SCAN's Fermi level to the bulk's HSE06 band edges through the electrostatic potential in that middle, with spin–orbit coupling in the valence edge. It is the named face's, and the interface energy is the mean of that face's and the opposite one's. The interface energy is against the bulk semiconductor and the strained contact, whose strain energy is the learned potential's, at the chemical potentials given, which are in the middle of any range that is left free, and against the pure element for any added atoms. That with no reservoir has each cell at the potentials that favour it least, of those that the two crystals allow. A relaxation has settled once its forces are under 0.12 eV/Å and the next step promises under 0.03 eV, or once they are under 0.35 eV/Å and two steps have gained under 0.03 eV.", "check_against_measurements": {"summary": "This method failed its comparison with measurements on such contacts. Against published electron barriers of 13 contacts on GaN and AlN, it was 1.16 eV off (root mean square), though studies of n-type and p-type layers differ by more than that among themselves. Within one study, the difference between two contacts was 1.00 eV off, which is worse than the 0.42 eV of predicting none. AlGaN₂, BN, most compounds and interface energies are unchecked. That comparison came before the search was made to favour stoichiometric faces, and a rerun of most of its cases was still worse than predicting none. The calculated gaps of GaN and AlN are 3.15 and 5.61 eV, against a measured 3.43 (Liu et al., MRS Proceedings) and 6.02 (Physical Review B 82, 075208, 2010). So these values are this method's, and aren't known to be a real contact's.", "properties": {}}, "notes": ["on this polar face the barrier is rough, as the potential's slope in the semiconductor's middle is followed in a straight line to the face", "every interface is clean and at 0 K; the search lets the outer 3 to 4 Å of each crystal mix, which for a reactive metal can take up most or all of the contact, as that may be only 11 Å thick", "the search is short and can miss the lowest arrangement, and the barriers have no image lowering or band bending", "the k-mesh is shifted to leave out the zone's centre, so states at a band's very edge aren't sampled; a negative barrier means that the Fermi level lies in the band, and its size is rough", "VASP supplied the band edges' small steps from the k-mesh to the true extrema, and the spin–orbit shift", "in choosing the cells, any more or less N than a stoichiometric face has was priced at whichever end of the semiconductor's range of chemical potentials favours it least", "the search could add or remove outer atoms, so the element that meets the contact needn't be the one that usually ends this face"], "caution": "Some of these results are doubtful; see the notes after them.", "electron_barrier_eV": 1.89, "hole_barrier_eV": 3.72, "hse06_band_gap_eV": 5.61, "interface_energy_J_per_m2": 2.26, "interface_energy_with_no_reservoir_J_per_m2": 2.26, "values_are": "means over the cells", "cells_without_a_result": 0, "barrier_standard_error_eV": 0.14, "barrier_standard_error_is": "from the 0.27 eV by which such a contact's cells usually scatter", "chemical_potentials_against_the_elements_eV": {"Al": -1.63, "N": -1.63, "Ag": 0.0}, "cells": [{"contact_face": "(111)", "contact_strains_percent": [7.0, 7.0], "area_angstrom2": 25.1, "formula": "Ag18Al27N27", "electron_barrier_eV": 1.84, "hole_barrier_eV": 3.76, "interface_energy_J_per_m2": 2.1, "rough_electron_barrier_at_the_opposite_face_eV": 5.2, "k_mesh": [6, 6, 1], "largest_force_eV_per_angstrom": 0.105, "relaxation_settled": true, "thickest_mixed_layer_angstrom": 0.0, "contact_atoms": 18, "contact_atoms_over_3.6_angstrom_from_the_semiconductors": 12, "structure_from_the_learned_potential": {"lattice_angstrom": [[0.0, 5.38, 0.0], [-4.659, -2.69, 0.0], [0.653, 2.17, 36.234]], "species": ["Ag", "Ag", "Ag", "Ag", "Ag", "Ag", "N", "N", "N", "Al", "Al", "Al", "N", "N", "N", "Al", "Al", "Al", "N", "N", "N", "Al", "Al", "Al", "N", "N", "N", "Al", "Al", "Al", "N", "N", "N", "Al", "Al", "Al", "N", "N", "N", "Al", "Al", "Al", "N", "N", "N", "Al", "Al", "Al", "N", "N", "N", "Al", "Al", "Al", "N", "N", "N", "Al", "Al", "Al", "Ag", "Ag", "Ag", "Ag", "Ag", "Ag", "Ag", "Ag", "Ag", "Ag", "Ag", "Ag"], "cartesian_positions_angstrom": [[-3.117, 1.794, -14.574], [-0.011, 1.793, -14.573], [-1.564, -0.896, -14.573], [-3.117, 0.003, -12.356], [-1.564, 2.691, -12.356], [-0.01, 0.002, -12.356], [-3.107, -0.006, -10.167], [-4.661, 2.685, -10.167], [-1.556, 2.683, -10.166], [-1.554, 4.477, -9.665], [-4.66, -0.902, -9.665], [-3.108, 1.787, -9.665], [-1.553, -0.899, -7.735], [-4.659, -0.898, -7.735], [-3.106, 1.791, -7.735], [-3.106, -0.002, -7.178], [-4.659, 2.688, -7.178], [-1.553, 2.688, -7.178], [-3.105, -0.002, -5.262], [0.0, -0.001, -5.262], [-1.553, 2.688, -5.262], [0.0, 1.792, -4.691], [-1.552, 4.481, -4.691], [-3.106, 1.792, -4.691], [0.0, 1.793, -2.781], [-1.553, 4.483, -2.781], [-3.106, 1.793, -2.781], [-3.106, 0.0, -2.193], [0.0, 0.0, -2.193], [-1.553, 2.69, -2.193], [-3.106, 0.0, -0.294], [0.0, 0.0, -0.294], [-1.553, 2.69, -0.294], [0.0, 1.793, 0.294], [-1.553, 4.483, 0.294], [-3.106, 1.793, 0.294], [0.0, 1.793, 2.193], [-1.553, 4.483, 2.193], [-3.106, 1.793, 2.193], [-3.106, 0.0, 2.781], [0.0, 0.0, 2.781], [-1.553, 2.69, 2.781], [-3.105, 0.001, 4.694], [0.001, 0.001, 4.694], [-1.552, 2.691, 4.694], [0.001, 1.794, 5.26], [-1.552, 4.484, 5.26], [-3.104, 1.794, 5.26], [-4.657, -0.894, 7.181], [-3.103, 1.795, 7.181], [-1.55, 4.486, 7.181], [-3.104, 0.003, 7.733], [-1.55, 2.694, 7.732], [-4.656, 2.693, 7.732], [-3.106, 0.001, 9.671], [-1.553, 2.69, 9.671], [-0.0, 5.381, 9.671], [-4.658, -0.895, 10.263], [-1.552, 4.485, 10.263], [-3.106, 1.795, 10.263], [-4.029, 3.062, 12.62], [-2.476, 0.373, 12.62], [-0.924, 3.062, 12.62], [-0.908, 1.275, 14.892], [-4.014, 1.275, 14.892], [-2.461, 3.965, 14.892], [-0.908, 4.861, 17.145], [-2.46, 2.171, 17.145], [-4.013, -0.518, 17.145], [-2.461, 0.378, 19.403], [-4.014, 3.067, 19.403], [-0.908, 3.067, 19.403]]}, "structure_relaxed_in_r2scan": {"lattice_angstrom": [[0.0, 5.38, 0.0], [-4.659, -2.69, 0.0], [0.621, 2.168, 36.085]], "species": ["Ag", "Ag", "Ag", "Ag", "Ag", "Ag", "N", "N", "N", "Al", "Al", "Al", "N", "N", "N", "Al", "Al", "Al", "N", "N", "N", "Al", "Al", "Al", "N", "N", "N", "Al", "Al", "Al", "N", "N", "N", "Al", "Al", "Al", "N", "N", "N", "Al", "Al", "Al", "N", "N", "N", "Al", "Al", "Al", "N", "N", "N", "Al", "Al", "Al", "N", "N", "N", "Al", "Al", "Al", "Ag", "Ag", "Ag", "Ag", "Ag", "Ag", "Ag", "Ag", "Ag", "Ag", "Ag", "Ag"], "cartesian_positions_angstrom": [[-3.115, 1.792, -14.551], [-0.009, 1.792, -14.551], [-1.562, -0.898, -14.551], [-3.113, 0.001, -12.348], [-1.56, 2.691, -12.348], [-0.007, 0.001, -12.348], [-3.109, -0.001, -10.172], [-4.662, 2.689, -10.172], [-1.556, 2.689, -10.172], [-1.556, 4.482, -9.662], [-4.662, -0.897, -9.662], [-3.109, 1.792, -9.662], [-1.556, -0.897, -7.739], [-4.661, -0.898, -7.739], [-3.107, 1.793, -7.739], [-3.108, -0.0, -7.175], [-4.661, 2.689, -7.175], [-1.554, 2.69, -7.175], [-3.106, -0.001, -5.261], [-0.001, -0.0, -5.261], [-1.554, 2.689, -5.261], [-0.001, 1.793, -4.692], [-1.554, 4.482, -4.692], [-3.107, 1.793, -4.692], [0.0, 1.793, -2.781], [-1.553, 4.483, -2.781], [-3.106, 1.793, -2.781], [-3.106, 0.0, -2.193], [0.0, 0.0, -2.193], [-1.553, 2.69, -2.193], [-3.106, 0.0, -0.294], [0.0, 0.0, -0.294], [-1.553, 2.69, -0.294], [0.0, 1.793, 0.294], [-1.553, 4.483, 0.294], [-3.106, 1.793, 0.294], [0.0, 1.793, 2.193], [-1.553, 4.483, 2.193], [-3.106, 1.793, 2.193], [-3.106, 0.0, 2.781], [0.0, 0.0, 2.781], [-1.553, 2.69, 2.781], [-3.099, 0.004, 4.697], [0.007, 0.004, 4.697], [-1.546, 2.693, 4.697], [0.008, 1.797, 5.264], [-1.545, 4.487, 5.264], [-3.098, 1.797, 5.264], [-4.643, -0.889, 7.182], [-3.091, 1.801, 7.182], [-1.538, 4.49, 7.182], [-3.09, 0.008, 7.748], [-1.537, 2.698, 7.748], [-4.643, 2.698, 7.748], [-3.089, 0.009, 9.671], [-1.536, 2.698, 9.671], [0.017, 5.388, 9.671], [-4.638, -0.886, 10.28], [-1.532, 4.494, 10.28], [-3.085, 1.804, 10.28], [-4.084, 3.014, 12.629], [-2.531, 0.325, 12.629], [-0.978, 3.014, 12.629], [-0.963, 1.254, 14.879], [-4.069, 1.254, 14.879], [-2.516, 3.944, 14.879], [-0.952, 4.85, 17.093], [-2.505, 2.16, 17.093], [-4.058, -0.53, 17.093], [-2.495, 0.37, 19.311], [-4.048, 3.06, 19.311], [-0.942, 3.06, 19.311]]}}, {"contact_face": "(311)", "contact_strains_percent": [7.0, -6.9], "area_angstrom2": 41.8, "formula": "Ag29Al45N45", "electron_barrier_eV": 2.16, "hole_barrier_eV": 3.45, "interface_energy_J_per_m2": 2.19, "rough_electron_barrier_at_the_opposite_face_eV": 5.3, "k_mesh": [6, 4, 1], "largest_force_eV_per_angstrom": 0.107, "relaxation_settled": true, "thickest_mixed_layer_angstrom": 0.0, "contact_atoms": 29, "contact_atoms_over_3.6_angstrom_from_the_semiconductors": 18, "structure_from_the_learned_potential": {"lattice_angstrom": [[0.0, 5.38, 0.0], [-7.765, -2.69, 0.0], [-1.376, -1.475, 34.703]], "species": ["Ag", "Ag", "Ag", "Ag", "Ag", "Ag", "Ag", "Ag", "N", "N", "N", "N", "N", "Al", "Al", "Al", "Al", "Al", "N", "N", "N", "N", "N", "Al", "Al", "Al", "Al", "Al", "N", "N", "N", "N", "N", "Al", "Al", "Al", "Al", "Al", "N", "N", "N", "N", "N", "Al", "Al", "Al", "Al", "Al", "N", "N", "N", "N", "N", "Al", "Al", "Al", "Al", "Al", "N", "N", "N", "N", "N", "Al", "Al", "Al", "Al", "Al", "N", "N", "N", "N", "N", "Al", "Al", "Al", "Al", "Al", "N", "N", "N", "N", "N", "Al", "Al", "Al", "Al", "Al", "N", "N", "N", "N", "N", "Al", "Al", "Al", "Al", "Al", "Ag", "Ag", "Ag", "Ag", "Ag", "Ag", "Ag", "Ag", "Ag", "Ag", "Ag", "Ag", "Ag", "Ag", "Ag", "Ag", "Ag", "Ag", "Ag", "Ag", "Ag"], "cartesian_positions_angstrom": [[-6.649, -2.418, -14.688], [-1.491, 4.683, -14.614], [-4.063, 3.824, -14.676], [-6.135, -0.093, -12.389], [-1.501, 2.776, -12.369], [-4.762, 2.596, -12.33], [-3.114, 0.068, -12.398], [-0.082, 0.006, -12.288], [-6.211, -0.009, -10.185], [-1.552, 2.688, -10.179], [-4.663, 2.68, -10.161], [-3.108, -0.004, -10.186], [-7.768, 2.685, -10.131], [-4.659, -0.902, -9.675], [-7.764, -0.894, -9.666], [-3.103, 1.786, -9.677], [-1.563, 4.476, -9.663], [-6.212, 1.78, -9.662], [-4.659, -0.899, -7.742], [0.0, 1.795, -7.736], [-3.102, 1.79, -7.743], [-1.558, 4.48, -7.735], [-6.211, 1.787, -7.734], [-0.001, -0.002, -7.184], [-3.109, -0.001, -7.179], [-4.656, 2.687, -7.184], [-6.21, -0.004, -7.176], [-1.554, 2.688, -7.177], [-6.211, -0.003, -5.262], [-3.107, -0.001, -5.264], [-4.659, 2.688, -5.266], [0.0, -0.002, -5.266], [-1.553, 2.688, -5.262], [-0.0, 1.791, -4.691], [-4.658, -0.899, -4.69], [-6.212, 1.792, -4.692], [-1.553, 4.482, -4.692], [-3.107, 1.792, -4.691], [0.0, 1.793, -2.781], [-4.659, -0.897, -2.781], [-6.212, 1.793, -2.781], [-1.553, 4.483, -2.781], [-3.106, 1.793, -2.781], [-6.212, 0.0, -2.193], [-3.106, 0.0, -2.193], [-4.659, 2.69, -2.193], [0.0, 0.0, -2.193], [-1.553, 2.69, -2.193], [-6.212, 0.0, -0.294], [-3.106, 0.0, -0.294], [-4.659, 2.69, -0.294], [0.0, 0.0, -0.294], [-1.553, 2.69, -0.294], [0.0, 1.793, 0.294], [-4.659, -0.897, 0.294], [-6.212, 1.793, 0.294], [-1.553, 4.483, 0.294], [-3.106, 1.793, 0.294], [0.0, 1.793, 2.193], [-4.659, -0.897, 2.193], [-6.212, 1.793, 2.193], [-1.553, 4.483, 2.193], [-3.106, 1.793, 2.193], [-6.212, 0.0, 2.781], [-3.106, 0.0, 2.781], [-4.659, 2.69, 2.781], [0.0, 0.0, 2.781], [-1.553, 2.69, 2.781], [-6.212, 0.0, 4.691], [-3.106, 0.001, 4.693], [-4.66, 2.691, 4.691], [0.0, 0.0, 4.694], [-1.552, 2.69, 4.693], [0.001, 1.794, 5.261], [-4.66, -0.896, 5.26], [-6.211, 1.793, 5.26], [-1.553, 4.483, 5.261], [-3.107, 1.796, 5.259], [-3.108, 1.797, 7.177], [-4.662, -0.895, 7.179], [-7.762, -0.896, 7.183], [-1.551, 4.485, 7.182], [-6.21, 1.794, 7.18], [-3.109, 0.003, 7.728], [-7.76, -2.69, 7.734], [-4.66, 2.693, 7.738], [-1.553, 2.689, 7.732], [-6.21, 0.004, 7.743], [-3.111, 0.005, 9.655], [0.002, -0.002, 9.674], [-4.657, 2.693, 9.676], [-1.55, 2.687, 9.666], [-6.212, 0.007, 9.682], [-1.564, 4.482, 10.234], [-6.208, 1.793, 10.29], [-3.109, 1.795, 10.258], [-4.655, -0.888, 10.278], [-7.765, -0.899, 10.26], [-0.142, 4.936, 12.604], [-5.342, 3.197, 12.664], [-2.746, 4.054, 12.686], [-4.928, 0.534, 12.784], [-2.323, 1.389, 12.832], [-7.513, -0.402, 12.904], [-6.387, 1.682, 15.008], [-3.803, 2.59, 15.042], [-1.213, 3.486, 15.067], [-3.397, -0.073, 15.288], [-5.972, -0.978, 15.322], [-0.802, 0.816, 15.276], [-4.881, 1.121, 17.408], [-7.448, 0.208, 17.454], [-2.289, 2.001, 17.413], [-7.028, -2.451, 17.655], [-1.846, -0.669, 17.655], [-4.444, -1.538, 17.711], [-0.799, 1.429, 19.801], [-3.37, 0.452, 19.779], [-5.955, -0.4, 19.972]]}, "structure_relaxed_in_r2scan": {"lattice_angstrom": [[0.0, 5.38, 0.0], [-7.765, -2.69, 0.0], [-1.394, -1.484, 34.65]], "species": ["Ag", "Ag", "Ag", "Ag", "Ag", "Ag", "Ag", "Ag", "N", "N", "N", "N", "N", "Al", "Al", "Al", "Al", "Al", "N", "N", "N", "N", "N", "Al", "Al", "Al", "Al", "Al", "N", "N", "N", "N", "N", "Al", "Al", "Al", "Al", "Al", "N", "N", "N", "N", "N", "Al", "Al", "Al", "Al", "Al", "N", "N", "N", "N", "N", "Al", "Al", "Al", "Al", "Al", "N", "N", "N", "N", "N", "Al", "Al", "Al", "Al", "Al", "N", "N", "N", "N", "N", "Al", "Al", "Al", "Al", "Al", "N", "N", "N", "N", "N", "Al", "Al", "Al", "Al", "Al", "N", "N", "N", "N", "N", "Al", "Al", "Al", "Al", "Al", "Ag", "Ag", "Ag", "Ag", "Ag", "Ag", "Ag", "Ag", "Ag", "Ag", "Ag", "Ag", "Ag", "Ag", "Ag", "Ag", "Ag", "Ag", "Ag", "Ag", "Ag"], "cartesian_positions_angstrom": [[-6.641, -2.43, -14.666], [-1.487, 4.672, -14.601], [-4.058, 3.816, -14.64], [-6.128, -0.121, -12.383], [-1.493, 2.798, -12.36], [-4.786, 2.556, -12.321], [-3.117, 0.088, -12.394], [-0.1, 0.024, -12.28], [-6.21, -0.004, -10.192], [-1.55, 2.691, -10.183], [-4.662, 2.685, -10.166], [-3.106, -0.0, -10.198], [-7.767, 2.69, -10.134], [-4.657, -0.897, -9.674], [-7.763, -0.889, -9.658], [-3.101, 1.791, -9.672], [-1.562, 4.48, -9.658], [-6.212, 1.783, -9.656], [-4.658, -0.896, -7.745], [0.001, 1.796, -7.735], [-3.104, 1.792, -7.744], [-1.558, 4.482, -7.736], [-6.211, 1.789, -7.734], [-0.001, -0.001, -7.181], [-3.109, 0.001, -7.176], [-4.657, 2.689, -7.181], [-6.21, -0.002, -7.174], [-1.554, 2.689, -7.176], [-6.211, -0.001, -5.259], [-3.107, 0.0, -5.26], [-4.658, 2.69, -5.263], [-0.001, -0.0, -5.262], [-1.554, 2.689, -5.26], [-0.0, 1.792, -4.695], [-4.658, -0.898, -4.694], [-6.212, 1.794, -4.696], [-1.553, 4.483, -4.695], [-3.107, 1.793, -4.694], [0.0, 1.793, -2.781], [-4.659, -0.897, -2.781], [-6.212, 1.793, -2.781], [-1.553, 4.483, -2.781], [-3.106, 1.793, -2.781], [-6.212, 0.0, -2.193], [-3.106, 0.0, -2.193], [-4.659, 2.69, -2.193], [0.0, 0.0, -2.193], [-1.553, 2.69, -2.193], [-6.212, 0.0, -0.294], [-3.106, 0.0, -0.294], [-4.659, 2.69, -0.294], [0.0, 0.0, -0.294], [-1.553, 2.69, -0.294], [0.0, 1.793, 0.294], [-4.659, -0.897, 0.294], [-6.212, 1.793, 0.294], [-1.553, 4.483, 0.294], [-3.106, 1.793, 0.294], [0.0, 1.793, 2.193], [-4.659, -0.897, 2.193], [-6.212, 1.793, 2.193], [-1.553, 4.483, 2.193], [-3.106, 1.793, 2.193], [-6.212, 0.0, 2.781], [-3.106, 0.0, 2.781], [-4.659, 2.69, 2.781], [0.0, 0.0, 2.781], [-1.553, 2.69, 2.781], [-6.212, 0.002, 4.693], [-3.106, 0.0, 4.695], [-4.658, 2.691, 4.692], [0.0, 0.001, 4.695], [-1.552, 2.691, 4.694], [0.002, 1.795, 5.266], [-4.66, -0.896, 5.265], [-6.21, 1.794, 5.265], [-1.552, 4.483, 5.266], [-3.105, 1.795, 5.264], [-3.105, 1.798, 7.177], [-4.66, -0.895, 7.177], [-7.762, -0.896, 7.18], [-1.553, 4.483, 7.18], [-6.208, 1.794, 7.177], [-3.108, 0.004, 7.747], [-7.761, -2.691, 7.745], [-4.658, 2.694, 7.754], [-1.551, 2.688, 7.755], [-6.21, 0.004, 7.758], [-3.107, 0.01, 9.657], [0.007, -0.001, 9.66], [-4.653, 2.696, 9.672], [-1.547, 2.686, 9.674], [-6.212, 0.005, 9.675], [-1.557, 4.486, 10.253], [-6.204, 1.794, 10.291], [-3.106, 1.798, 10.285], [-4.652, -0.884, 10.294], [-7.76, -0.904, 10.279], [-0.129, 4.975, 12.618], [-5.317, 3.198, 12.664], [-2.727, 4.062, 12.677], [-4.917, 0.538, 12.769], [-2.316, 1.399, 12.849], [-7.5, -0.372, 12.91], [-6.381, 1.682, 14.995], [-3.8, 2.596, 15.032], [-1.209, 3.492, 15.053], [-3.399, -0.069, 15.282], [-5.973, -0.978, 15.319], [-0.802, 0.821, 15.279], [-4.895, 1.122, 17.382], [-7.464, 0.205, 17.416], [-2.306, 2.003, 17.382], [-7.033, -2.45, 17.648], [-1.855, -0.664, 17.641], [-4.453, -1.534, 17.707], [-0.827, 1.408, 19.764], [-3.398, 0.432, 19.75], [-5.986, -0.42, 19.924]]}}, {"contact_face": "(311)", "contact_strains_percent": [-0.1, -4.3], "area_angstrom2": 66.8, "formula": "Ag48Al72N72", "electron_barrier_eV": 1.7, "hole_barrier_eV": 3.91, "interface_energy_J_per_m2": 2.5, "rough_electron_barrier_at_the_opposite_face_eV": 5.17, "k_mesh": [4, 4, 1], "largest_force_eV_per_angstrom": 0.101, "relaxation_settled": true, "thickest_mixed_layer_angstrom": 0.0, "contact_atoms": 48, "contact_atoms_over_3.6_angstrom_from_the_semiconductors": 30, "structure_from_the_learned_potential": {"lattice_angstrom": [[-6.212, 0.0, 0.0], [3.106, -10.759, 0.0], [-4.086, 4.528, 35.598]], "species": ["Ag", "Ag", "Ag", "Ag", "Ag", "Ag", "Ag", "Ag", "Ag", "Ag", "Ag", "Ag", "Ag", "N", "N", "N", "N", "N", "N", "N", "N", "Al", "Al", "Al", "Al", "Al", "Al", "Al", "Al", "N", "N", "N", "N", "N", "N", "N", "N", "Al", "Al", "Al", "Al", "Al", "Al", "Al", "Al", "N", "N", "N", "N", "N", "N", "N", "N", "Al", "Al", "Al", "Al", "Al", "Al", "Al", "Al", "N", "N", "N", "N", "N", "N", "N", "N", "Al", "Al", "Al", "Al", "Al", "Al", "Al", "Al", "N", "N", "N", "N", "N", "N", "N", "N", "Al", "Al", "Al", "Al", "Al", "Al", "Al", "Al", "N", "N", "N", "N", "N", "N", "N", "N", "Al", "Al", "Al", "Al", "Al", "Al", "Al", "Al", "N", "N", "N", "N", "N", "N", "N", "N", "Al", "Al", "Al", "Al", "Al", "Al", "Al", "Al", "N", "N", "N", "N", "N", "N", "N", "N", "Al", "Al", "Al", "Al", "Al", "Al", "Al", "Al", "N", "N", "N", "N", "N", "N", "N", "N", "Al", "Al", "Al", "Al", "Al", "Al", "Al", "Al", "Ag", "Ag", "Ag", "Ag", "Ag", "Ag", "Ag", "Ag", "Ag", "Ag", "Ag", "Ag", "Ag", "Ag", "Ag", "Ag", "Ag", "Ag", "Ag", "Ag", "Ag", "Ag", "Ag", "Ag", "Ag", "Ag", "Ag", "Ag", "Ag", "Ag", "Ag", "Ag", "Ag", "Ag", "Ag"], "cartesian_positions_angstrom": [[-1.657, -0.148, -14.506], [-2.233, -6.559, -14.474], [0.181, -2.229, -14.483], [-0.364, -8.767, -14.468], [-4.177, -4.385, -14.464], [-0.019, -5.381, -12.517], [1.597, -8.052, -12.497], [-1.652, -2.666, -12.443], [-6.131, -0.049, -12.391], [-0.133, -10.683, -12.334], [-4.578, -2.72, -12.277], [-1.648, -8.018, -12.239], [-3.104, -5.374, -12.215], [-0.003, -5.389, -10.238], [1.553, -8.075, -10.23], [-1.559, -2.699, -10.211], [-6.21, -0.004, -10.184], [-3.113, -0.007, -10.16], [-4.655, -2.69, -10.121], [-1.556, -8.075, -10.103], [-3.104, -5.382, -10.083], [-0.009, -3.603, -9.694], [-1.552, -0.909, -9.691], [1.536, -6.291, -9.682], [-3.123, -8.973, -9.667], [0.014, -8.97, -9.67], [-1.536, -6.274, -9.645], [-4.664, -0.894, -9.649], [-3.097, -3.58, -9.637], [-0.004, -3.594, -7.752], [-1.551, -0.903, -7.752], [1.543, -6.283, -7.745], [-3.116, -8.969, -7.738], [0.008, -8.97, -7.74], [-1.544, -6.275, -7.724], [-4.663, -0.893, -7.728], [-3.102, -3.581, -7.72], [-3.108, -5.384, -7.188], [-1.552, -8.076, -7.188], [-4.664, -2.691, -7.183], [-3.102, -0.004, -7.182], [3.1, -10.76, -7.176], [-1.547, -2.69, -7.174], [1.551, -8.069, -7.17], [0.003, -5.379, -7.169], [-1.552, -8.073, -5.268], [-3.108, -5.383, -5.268], [-4.661, -2.692, -5.266], [1.552, -8.069, -5.259], [0.002, -5.379, -5.258], [-1.55, -2.69, -5.262], [-3.104, -0.003, -5.266], [-0.002, -0.0, -5.262], [-3.106, -8.967, -4.69], [1.554, -6.276, -4.688], [0.001, -3.587, -4.686], [-0.001, -8.969, -4.691], [-1.554, -6.279, -4.694], [-3.107, -3.589, -4.695], [-4.66, -0.898, -4.693], [-1.553, -0.898, -4.688], [-3.106, -8.966, -2.781], [1.553, -6.276, -2.781], [0.0, -3.586, -2.781], [0.0, -8.966, -2.781], [-1.553, -6.276, -2.781], [-3.106, -3.586, -2.781], [-4.659, -0.897, -2.781], [-1.553, -0.897, -2.781], [-1.553, -8.069, -2.193], [-3.106, -5.38, -2.193], [-4.659, -2.69, -2.193], [1.553, -8.069, -2.193], [0.0, -5.38, -2.193], [-1.553, -2.69, -2.193], [-3.106, 0.0, -2.193], [0.0, 0.0, -2.193], [-1.553, -8.069, -0.294], [-3.106, -5.38, -0.294], [-4.659, -2.69, -0.294], [1.553, -8.069, -0.294], [0.0, -5.38, -0.294], [-1.553, -2.69, -0.294], [-3.106, 0.0, -0.294], [0.0, 0.0, -0.294], [-3.106, -8.966, 0.294], [1.553, -6.276, 0.294], [0.0, -3.586, 0.294], [0.0, -8.966, 0.294], [-1.553, -6.276, 0.294], [-3.106, -3.586, 0.294], [-4.659, -0.897, 0.294], [-1.553, -0.897, 0.294], [-3.106, -8.966, 2.193], [1.553, -6.276, 2.193], [0.0, -3.586, 2.193], [0.0, -8.966, 2.193], [-1.553, -6.276, 2.193], [-3.106, -3.586, 2.193], [-4.659, -0.897, 2.193], [-1.553, -0.897, 2.193], [-1.553, -8.069, 2.781], [-3.106, -5.38, 2.781], [-4.659, -2.69, 2.781], [1.553, -8.069, 2.781], [0.0, -5.38, 2.781], [-1.553, -2.69, 2.781], [-3.106, 0.0, 2.781], [0.0, 0.0, 2.781], [-1.555, -8.07, 4.695], [-3.11, -5.38, 4.694], [-4.662, -2.689, 4.694], [1.554, -8.067, 4.694], [0.002, -5.379, 4.697], [-1.55, -2.691, 4.698], [-3.105, -0.001, 4.697], [-0.0, 0.002, 4.693], [-3.109, -8.966, 5.262], [1.552, -6.278, 5.267], [0.003, -3.588, 5.266], [0.001, -8.963, 5.253], [-1.554, -6.274, 5.253], [-3.109, -3.585, 5.254], [-4.662, -0.897, 5.257], [-1.549, -0.897, 5.259], [-1.556, -6.271, 7.167], [0.002, -8.963, 7.17], [-3.11, -3.581, 7.17], [-4.663, -0.894, 7.178], [-1.543, -0.898, 7.185], [-3.11, -8.966, 7.189], [1.552, -6.279, 7.2], [0.007, -3.588, 7.201], [-3.106, 0.001, 7.704], [-1.551, -8.062, 7.713], [-1.559, -2.695, 7.721], [-3.1, -5.37, 7.728], [-0.01, -5.388, 7.737], [-4.648, -2.68, 7.744], [1.548, -8.076, 7.747], [-3.1, -10.755, 7.749], [-3.101, -0.004, 9.62], [-1.544, -8.055, 9.625], [-3.096, -5.357, 9.65], [-1.569, -2.709, 9.658], [-0.03, -5.399, 9.693], [-4.64, -2.665, 9.693], [1.531, -8.085, 9.711], [-3.102, -10.75, 9.712], [0.012, -3.581, 10.2], [-1.553, -0.908, 10.21], [1.561, -6.264, 10.22], [-0.029, -8.99, 10.254], [-3.092, -8.937, 10.268], [-1.591, -6.297, 10.294], [-4.646, -0.87, 10.287], [-3.118, -3.593, 10.317], [-1.019, -2.497, 12.432], [-2.907, -0.361, 12.452], [0.86, -4.734, 12.457], [-3.459, -6.907, 12.482], [-1.614, -9.013, 12.496], [-2.787, -4.332, 13.363], [-4.669, -2.196, 13.446], [-0.931, -6.497, 13.489], [-0.324, -0.032, 13.502], [0.928, -8.646, 13.545], [-0.36, -3.933, 14.898], [-2.223, -1.79, 14.914], [1.521, -6.086, 14.927], [-0.982, -10.411, 14.96], [-2.836, -8.256, 14.969], [1.577, -10.05, 16.131], [-0.278, -7.878, 16.117], [0.333, -1.443, 16.119], [-2.141, -5.717, 16.09], [-4.005, -3.578, 16.087], [-4.007, -7.463, 17.478], [0.348, -5.305, 17.465], [-2.149, -9.63, 17.489], [-1.517, -3.167, 17.475], [-3.385, -1.029, 17.482], [-3.299, -4.949, 18.644], [-5.164, -2.815, 18.663], [-1.446, -7.098, 18.628], [-0.835, -0.664, 18.67], [0.41, -9.256, 18.646], [-2.713, -2.387, 20.136], [-4.582, -0.228, 20.077], [-0.853, -4.543, 20.131], [-3.359, -8.866, 20.084], [0.996, -6.703, 20.081]]}, "structure_relaxed_in_r2scan": {"lattice_angstrom": [[-6.212, 0.0, 0.0], [3.106, -10.759, 0.0], [-4.057, 4.534, 35.575]], "species": ["Ag", "Ag", "Ag", "Ag", "Ag", "Ag", "Ag", "Ag", "Ag", "Ag", "Ag", "Ag", "Ag", "N", "N", "N", "N", "N", "N", "N", "N", "Al", "Al", "Al", "Al", "Al", "Al", "Al", "Al", "N", "N", "N", "N", "N", "N", "N", "N", "Al", "Al", "Al", "Al", "Al", "Al", "Al", "Al", "N", "N", "N", "N", "N", "N", "N", "N", "Al", "Al", "Al", "Al", "Al", "Al", "Al", "Al", "N", "N", "N", "N", "N", "N", "N", "N", "Al", "Al", "Al", "Al", "Al", "Al", "Al", "Al", "N", "N", "N", "N", "N", "N", "N", "N", "Al", "Al", "Al", "Al", "Al", "Al", "Al", "Al", "N", "N", "N", "N", "N", "N", "N", "N", "Al", "Al", "Al", "Al", "Al", "Al", "Al", "Al", "N", "N", "N", "N", "N", "N", "N", "N", "Al", "Al", "Al", "Al", "Al", "Al", "Al", "Al", "N", "N", "N", "N", "N", "N", "N", "N", "Al", "Al", "Al", "Al", "Al", "Al", "Al", "Al", "N", "N", "N", "N", "N", "N", "N", "N", "Al", "Al", "Al", "Al", "Al", "Al", "Al", "Al", "Ag", "Ag", "Ag", "Ag", "Ag", "Ag", "Ag", "Ag", "Ag", "Ag", "Ag", "Ag", "Ag", "Ag", "Ag", "Ag", "Ag", "Ag", "Ag", "Ag", "Ag", "Ag", "Ag", "Ag", "Ag", "Ag", "Ag", "Ag", "Ag", "Ag", "Ag", "Ag", "Ag", "Ag", "Ag"], "cartesian_positions_angstrom": [[-1.628, -0.144, -14.463], [-2.21, -6.561, -14.453], [0.197, -2.236, -14.45], [-0.327, -8.76, -14.435], [-4.176, -4.393, -14.439], [-0.002, -5.356, -12.492], [1.604, -8.056, -12.467], [-1.64, -2.618, -12.42], [-6.116, -0.069, -12.368], [-0.143, -10.697, -12.327], [-4.539, -2.709, -12.267], [-1.698, -8.07, -12.248], [-3.07, -5.364, -12.215], [-0.002, -5.379, -10.244], [1.555, -8.066, -10.233], [-1.558, -2.69, -10.211], [-6.208, 0.005, -10.185], [-3.11, 0.001, -10.165], [-4.655, -2.682, -10.128], [-1.555, -8.067, -10.12], [-3.103, -5.373, -10.095], [-0.008, -3.594, -9.688], [-1.551, -0.9, -9.681], [1.538, -6.281, -9.679], [-3.121, -8.964, -9.66], [0.013, -8.963, -9.669], [-1.535, -6.268, -9.647], [-4.662, -0.886, -9.641], [-3.096, -3.573, -9.632], [-0.004, -3.592, -7.754], [-1.551, -0.9, -7.751], [1.544, -6.28, -7.749], [-3.115, -8.965, -7.74], [0.007, -8.967, -7.744], [-1.544, -6.274, -7.731], [-4.663, -0.891, -7.728], [-3.103, -3.58, -7.722], [-3.108, -5.381, -7.184], [-1.552, -8.072, -7.183], [-4.664, -2.689, -7.177], [-3.102, 0.0, -7.177], [3.101, -10.756, -7.171], [-1.548, -2.688, -7.17], [1.55, -8.066, -7.168], [0.002, -5.377, -7.167], [-1.553, -8.071, -5.265], [-3.108, -5.381, -5.265], [-4.662, -2.69, -5.262], [1.552, -8.067, -5.258], [0.001, -5.377, -5.257], [-1.551, -2.688, -5.259], [-3.104, 0.0, -5.262], [-0.002, 0.002, -5.259], [-3.106, -8.965, -4.692], [1.554, -6.275, -4.69], [0.0, -3.585, -4.688], [-0.001, -8.966, -4.692], [-1.554, -6.277, -4.695], [-3.107, -3.587, -4.696], [-4.659, -0.896, -4.694], [-1.553, -0.896, -4.689], [-3.106, -8.966, -2.781], [1.553, -6.276, -2.781], [0.0, -3.586, -2.781], [0.0, -8.966, -2.781], [-1.553, -6.276, -2.781], [-3.106, -3.586, -2.781], [-4.659, -0.897, -2.781], [-1.553, -0.897, -2.781], [-1.553, -8.069, -2.193], [-3.106, -5.38, -2.193], [-4.659, -2.69, -2.193], [1.553, -8.069, -2.193], [0.0, -5.38, -2.193], [-1.553, -2.69, -2.193], [-3.106, 0.0, -2.193], [0.0, 0.0, -2.193], [-1.553, -8.069, -0.294], [-3.106, -5.38, -0.294], [-4.659, -2.69, -0.294], [1.553, -8.069, -0.294], [0.0, -5.38, -0.294], [-1.553, -2.69, -0.294], [-3.106, 0.0, -0.294], [0.0, 0.0, -0.294], [-3.106, -8.966, 0.294], [1.553, -6.276, 0.294], [0.0, -3.586, 0.294], [0.0, -8.966, 0.294], [-1.553, -6.276, 0.294], [-3.106, -3.586, 0.294], [-4.659, -0.897, 0.294], [-1.553, -0.897, 0.294], [-3.106, -8.966, 2.193], [1.553, -6.276, 2.193], [0.0, -3.586, 2.193], [0.0, -8.966, 2.193], [-1.553, -6.276, 2.193], [-3.106, -3.586, 2.193], [-4.659, -0.897, 2.193], [-1.553, -0.897, 2.193], [-1.553, -8.069, 2.781], [-3.106, -5.38, 2.781], [-4.659, -2.69, 2.781], [1.553, -8.069, 2.781], [0.0, -5.38, 2.781], [-1.553, -2.69, 2.781], [-3.106, 0.0, 2.781], [0.0, 0.0, 2.781], [-1.558, -8.068, 4.696], [-3.113, -5.377, 4.696], [-4.663, -2.687, 4.694], [1.552, -8.066, 4.692], [-0.001, -5.378, 4.696], [-1.552, -2.691, 4.698], [-3.107, -0.001, 4.696], [-0.002, 0.004, 4.691], [-3.113, -8.966, 5.262], [1.548, -6.278, 5.266], [0.001, -3.587, 5.264], [0.0, -8.963, 5.251], [-1.557, -6.272, 5.252], [-3.111, -3.583, 5.255], [-4.665, -0.894, 5.258], [-1.549, -0.896, 5.256], [-1.563, -6.27, 7.162], [-0.001, -8.963, 7.159], [-3.116, -3.578, 7.168], [-4.669, -0.892, 7.173], [-1.545, -0.898, 7.171], [-3.119, -8.966, 7.182], [1.544, -6.28, 7.192], [0.003, -3.59, 7.189], [-3.105, 0.001, 7.708], [-1.556, -8.066, 7.711], [-1.559, -2.692, 7.725], [-3.111, -5.37, 7.728], [-0.016, -5.386, 7.75], [-4.66, -2.677, 7.75], [1.54, -8.075, 7.762], [-3.108, -10.754, 7.762], [-3.096, -0.002, 9.603], [-1.551, -8.059, 9.608], [-3.115, -5.354, 9.643], [-1.568, -2.704, 9.639], [-0.042, -5.399, 9.683], [-4.659, -2.66, 9.685], [1.523, -8.081, 9.704], [-3.108, -10.748, 9.705], [0.001, -3.584, 10.246], [-1.558, -0.91, 10.247], [1.547, -6.262, 10.257], [-0.039, -8.998, 10.257], [-3.095, -8.934, 10.275], [-1.608, -6.303, 10.253], [-4.638, -0.86, 10.277], [-3.122, -3.58, 10.257], [-1.07, -2.536, 12.48], [-2.938, -0.39, 12.479], [0.859, -4.734, 12.498], [-3.449, -6.914, 12.492], [-1.63, -9.041, 12.502], [-2.8, -4.37, 13.47], [-4.684, -2.217, 13.487], [-0.925, -6.516, 13.536], [-0.338, -0.061, 13.524], [0.928, -8.664, 13.546], [-0.347, -3.943, 14.952], [-2.221, -1.797, 14.966], [1.534, -6.102, 14.963], [-0.974, -10.412, 14.989], [-2.823, -8.261, 14.988], [1.598, -10.043, 16.15], [-0.259, -7.883, 16.14], [0.35, -1.44, 16.147], [-2.126, -5.728, 16.128], [-3.995, -3.587, 16.127], [-3.985, -7.464, 17.507], [0.364, -5.312, 17.5], [-2.125, -9.624, 17.51], [-1.497, -3.168, 17.5], [-3.361, -1.023, 17.501], [-3.263, -4.947, 18.672], [-5.134, -2.807, 18.682], [-1.41, -7.094, 18.663], [-0.804, -0.647, 18.689], [0.446, -9.243, 18.673], [-2.666, -2.369, 20.144], [-4.546, -0.211, 20.082], [-0.807, -4.521, 20.18], [-3.323, -8.847, 20.123], [1.04, -6.678, 20.13]]}}, {"contact_face": "(111)", "contact_strains_percent": [7.0, 7.0], "area_angstrom2": 58.5, "formula": "Ag44Al63N63", "electron_barrier_eV": 1.85, "hole_barrier_eV": 3.76, "interface_energy_J_per_m2": 2.24, "rough_electron_barrier_at_the_opposite_face_eV": 5.04, "k_mesh": [4, 4, 1], "largest_force_eV_per_angstrom": 0.075, "relaxation_settled": true, "thickest_mixed_layer_angstrom": 0.0, "contact_atoms": 44, "contact_atoms_over_3.6_angstrom_from_the_semiconductors": 28, "structure_from_the_learned_potential": {"lattice_angstrom": [[-1.553, 8.069, 0.0], [-6.212, -5.38, 0.0], [-0.035, -4.512, 36.75]], "species": ["Ag", "Ag", "Ag", "Ag", "Ag", "Ag", "Ag", "Ag", "Ag", "Ag", "Ag", "Ag", "Ag", "Ag", "N", "N", "N", "N", "N", "N", "N", "Al", "Al", "Al", "Al", "Al", "Al", "Al", "N", "N", "N", "N", "N", "N", "N", "Al", "Al", "Al", "Al", "Al", "Al", "Al", "N", "N", "N", "N", "N", "N", "N", "Al", "Al", "Al", "Al", "Al", "Al", "Al", "N", "N", "N", "N", "N", "N", "N", "Al", "Al", "Al", "Al", "Al", "Al", "Al", "N", "N", "N", "N", "N", "N", "N", "Al", "Al", "Al", "Al", "Al", "Al", "Al", "N", "N", "N", "N", "N", "N", "N", "Al", "Al", "Al", "Al", "Al", "Al", "Al", "N", "N", "N", "N", "N", "N", "N", "Al", "Al", "Al", "Al", "Al", "Al", "Al", "N", "N", "N", "N", "N", "N", "N", "Al", "Al", "Al", "Al", "Al", "Al", "Al", "N", "N", "N", "N", "N", "N", "N", "Al", "Al", "Al", "Al", "Al", "Al", "Al", "Ag", "Ag", "Ag", "Ag", "Ag", "Ag", "Ag", "Ag", "Ag", "Ag", "Ag", "Ag", "Ag", "Ag", "Ag", "Ag", "Ag", "Ag", "Ag", "Ag", "Ag", "Ag", "Ag", "Ag", "Ag", "Ag", "Ag", "Ag", "Ag", "Ag"], "cartesian_positions_angstrom": [[-5.282, 3.374, -14.693], [-1.774, 7.181, -14.693], [-5.313, 0.228, -14.684], [-3.087, -1.782, -14.686], [-2.085, 4.316, -14.66], [-6.087, -3.035, -14.668], [-2.69, 1.406, -14.661], [-1.558, 2.692, -12.37], [-3.251, 5.355, -12.366], [-3.031, -0.104, -12.364], [-4.613, -2.563, -12.37], [-6.592, 0.079, -12.326], [-5.985, -5.088, -12.325], [-4.547, 2.342, -12.328], [-3.11, 5.371, -10.176], [-3.104, -0.007, -10.174], [-4.661, -2.692, -10.177], [-1.554, 2.684, -10.169], [-6.225, -0.003, -10.166], [-6.206, -5.376, -10.165], [-4.657, 2.673, -10.165], [-1.548, -0.902, -9.68], [-4.665, -0.897, -9.68], [-4.663, 4.471, -9.679], [-1.561, 4.474, -9.66], [-6.212, -3.584, -9.66], [-3.101, 1.784, -9.66], [-6.213, 1.788, -9.658], [-1.55, -0.899, -7.745], [-4.661, -0.897, -7.745], [-4.66, 4.479, -7.745], [-1.556, 4.48, -7.734], [-3.104, 1.789, -7.734], [-6.212, -3.585, -7.734], [-6.212, 1.79, -7.732], [-3.105, -0.005, -7.182], [-3.109, 5.378, -7.182], [-4.657, -2.69, -7.182], [-6.213, -0.003, -7.178], [-0.0, -0.001, -7.179], [-4.658, 2.688, -7.179], [-1.553, 2.688, -7.174], [-4.657, -2.69, -5.265], [-6.212, -0.002, -5.263], [-3.106, -0.003, -5.265], [-4.658, 2.688, -5.264], [-0.001, -0.001, -5.263], [-1.553, 2.688, -5.261], [-3.108, 5.379, -5.265], [-6.211, -3.587, -4.69], [-1.554, 4.482, -4.691], [-4.659, -0.898, -4.69], [-6.212, 1.792, -4.691], [-1.553, -0.898, -4.69], [-3.106, 1.791, -4.691], [-4.659, 4.481, -4.69], [-6.212, -3.586, -2.781], [-1.553, 4.483, -2.781], [-4.659, -0.897, -2.781], [-6.212, 1.793, -2.781], [-1.553, -0.897, -2.781], [-3.106, 1.793, -2.781], [-4.659, 4.483, -2.781], [-4.659, -2.69, -2.193], [-6.212, 0.0, -2.193], [-3.106, 0.0, -2.193], [-4.659, 2.69, -2.193], [0.0, 0.0, -2.193], [-1.553, 2.69, -2.193], [-3.106, 5.38, -2.193], [-4.659, -2.69, -0.294], [-6.212, 0.0, -0.294], [-3.106, 0.0, -0.294], [-4.659, 2.69, -0.294], [0.0, 0.0, -0.294], [-1.553, 2.69, -0.294], [-3.106, 5.38, -0.294], [-6.212, -3.586, 0.294], [-1.553, 4.483, 0.294], [-4.659, -0.897, 0.294], [-6.212, 1.793, 0.294], [-1.553, -0.897, 0.294], [-3.106, 1.793, 0.294], [-4.659, 4.483, 0.294], [-6.212, -3.586, 2.193], [-1.553, 4.483, 2.193], [-4.659, -0.897, 2.193], [-6.212, 1.793, 2.193], [-1.553, -0.897, 2.193], [-3.106, 1.793, 2.193], [-4.659, 4.483, 2.193], [-4.659, -2.69, 2.781], [-6.212, 0.0, 2.781], [-3.106, 0.0, 2.781], [-4.659, 2.69, 2.781], [0.0, 0.0, 2.781], [-1.553, 2.69, 2.781], [-3.106, 5.38, 2.781], [-4.658, -2.689, 4.694], [-6.212, 0.001, 4.695], [-3.106, 0.0, 4.694], [-4.659, 2.691, 4.697], [-0.0, 0.002, 4.696], [-1.554, 2.69, 4.694], [-3.105, 5.381, 4.693], [-6.212, -3.583, 5.26], [-1.555, 4.484, 5.261], [-4.658, -0.896, 5.261], [-6.213, 1.794, 5.26], [-1.554, -0.896, 5.262], [-3.105, 1.793, 5.262], [-4.657, 4.486, 5.262], [-3.102, 1.793, 7.184], [-1.555, -0.895, 7.184], [-1.555, 4.486, 7.182], [-4.657, 4.489, 7.184], [-6.21, -3.582, 7.182], [-6.213, 1.795, 7.183], [-4.658, -0.895, 7.182], [-4.657, 2.693, 7.722], [-0.003, 0.005, 7.729], [-6.213, -0.001, 7.73], [-3.104, 5.384, 7.744], [-1.552, 2.694, 7.737], [-4.657, -2.686, 7.739], [-3.107, 0.0, 7.742], [-4.658, 2.692, 9.654], [-0.006, 0.009, 9.665], [-6.216, -0.004, 9.664], [-1.553, 2.694, 9.675], [-3.102, 5.389, 9.688], [-4.653, -2.687, 9.68], [-3.109, 0.0, 9.685], [-6.217, 1.794, 10.23], [-4.649, 4.48, 10.261], [-4.669, -0.897, 10.269], [-1.554, 4.483, 10.28], [-6.212, -3.573, 10.259], [-3.104, 1.796, 10.254], [-1.554, -0.885, 10.275], [-7.317, 3.025, 12.565], [-4.694, 2.197, 12.51], [-6.741, 0.352, 12.638], [-2.663, 3.978, 12.826], [-5.292, 4.862, 12.857], [-2.109, 1.276, 12.855], [-6.276, -2.318, 12.841], [-3.141, 6.618, 12.95], [-4.152, -0.486, 12.9], [-5.515, -4.273, 15.244], [-1.77, 2.881, 15.306], [-4.682, 1.701, 15.246], [-1.399, 6.044, 15.306], [-4.108, 4.855, 15.366], [-2.3, -0.163, 15.375], [-5.214, -1.309, 15.348], [-6.448, 2.083, 17.489], [-3.559, 3.104, 17.529], [-4.421, -2.94, 17.556], [-0.764, 4.344, 17.57], [-3.116, 6.272, 17.65], [-4.086, 0.097, 17.56], [-1.065, 1.24, 17.552], [-5.289, 3.446, 19.771], [-2.509, 4.493, 19.85], [-3.403, -1.505, 19.849], [-5.866, 0.428, 19.774], [-0.38, -0.374, 19.848], [-2.901, 1.433, 19.772], [-6.219, -2.695, 19.804]]}, "structure_relaxed_in_r2scan": {"lattice_angstrom": [[-1.553, 8.069, 0.0], [-6.212, -5.38, 0.0], [-0.06, -4.521, 36.536]], "species": ["Ag", "Ag", "Ag", "Ag", "Ag", "Ag", "Ag", "Ag", "Ag", "Ag", "Ag", "Ag", "Ag", "Ag", "N", "N", "N", "N", "N", "N", "N", "Al", "Al", "Al", "Al", "Al", "Al", "Al", "N", "N", "N", "N", "N", "N", "N", "Al", "Al", "Al", "Al", "Al", "Al", "Al", "N", "N", "N", "N", "N", "N", "N", "Al", "Al", "Al", "Al", "Al", "Al", "Al", "N", "N", "N", "N", "N", "N", "N", "Al", "Al", "Al", "Al", "Al", "Al", "Al", "N", "N", "N", "N", "N", "N", "N", "Al", "Al", "Al", "Al", "Al", "Al", "Al", "N", "N", "N", "N", "N", "N", "N", "Al", "Al", "Al", "Al", "Al", "Al", "Al", "N", "N", "N", "N", "N", "N", "N", "Al", "Al", "Al", "Al", "Al", "Al", "Al", "N", "N", "N", "N", "N", "N", "N", "Al", "Al", "Al", "Al", "Al", "Al", "Al", "N", "N", "N", "N", "N", "N", "N", "Al", "Al", "Al", "Al", "Al", "Al", "Al", "Ag", "Ag", "Ag", "Ag", "Ag", "Ag", "Ag", "Ag", "Ag", "Ag", "Ag", "Ag", "Ag", "Ag", "Ag", "Ag", "Ag", "Ag", "Ag", "Ag", "Ag", "Ag", "Ag", "Ag", "Ag", "Ag", "Ag", "Ag", "Ag", "Ag"], "cartesian_positions_angstrom": [[-5.295, 3.458, -14.55], [-1.734, 7.113, -14.576], [-5.244, 0.32, -14.552], [-3.086, -1.738, -14.646], [-2.061, 4.277, -14.599], [-6.103, -3.042, -14.603], [-2.639, 1.417, -14.606], [-1.57, 2.682, -12.33], [-3.324, 5.258, -12.365], [-2.905, -0.117, -12.352], [-4.622, -2.46, -12.365], [-6.716, 0.094, -12.312], [-5.868, -5.007, -12.307], [-4.549, 2.201, -12.307], [-3.108, 5.374, -10.189], [-3.101, -0.003, -10.185], [-4.66, -2.687, -10.19], [-1.552, 2.688, -10.159], [-6.222, 0.001, -10.178], [-6.204, -5.373, -10.176], [-4.654, 2.677, -10.174], [-1.543, -0.899, -9.679], [-4.663, -0.891, -9.68], [-4.663, 4.474, -9.679], [-1.558, 4.479, -9.652], [-6.21, -3.581, -9.652], [-3.1, 1.788, -9.651], [-6.212, 1.791, -9.654], [-1.55, -0.898, -7.75], [-4.66, -0.894, -7.751], [-4.661, 4.481, -7.751], [-1.557, 4.483, -7.736], [-3.105, 1.79, -7.734], [-6.21, -3.584, -7.735], [-6.212, 1.792, -7.735], [-3.105, -0.004, -7.179], [-3.11, 5.38, -7.178], [-4.656, -2.687, -7.179], [-6.212, -0.001, -7.175], [-0.0, 0.0, -7.176], [-4.659, 2.69, -7.176], [-1.553, 2.69, -7.171], [-4.658, -2.689, -5.264], [-6.211, -0.001, -5.262], [-3.106, -0.002, -5.264], [-4.659, 2.69, -5.262], [-0.002, -0.0, -5.262], [-1.553, 2.689, -5.259], [-3.107, 5.38, -5.264], [-6.211, -3.586, -4.693], [-1.554, 4.483, -4.693], [-4.659, -0.897, -4.692], [-6.212, 1.793, -4.693], [-1.554, -0.897, -4.692], [-3.106, 1.792, -4.693], [-4.659, 4.483, -4.692], [-6.212, -3.586, -2.781], [-1.553, 4.483, -2.781], [-4.659, -0.897, -2.781], [-6.212, 1.793, -2.781], [-1.553, -0.897, -2.781], [-3.106, 1.793, -2.781], [-4.659, 4.483, -2.781], [-4.659, -2.69, -2.193], [-6.212, 0.0, -2.193], [-3.106, 0.0, -2.193], [-4.659, 2.69, -2.193], [0.0, 0.0, -2.193], [-1.553, 2.69, -2.193], [-3.106, 5.38, -2.193], [-4.659, -2.69, -0.294], [-6.212, 0.0, -0.294], [-3.106, 0.0, -0.294], [-4.659, 2.69, -0.294], [0.0, 0.0, -0.294], [-1.553, 2.69, -0.294], [-3.106, 5.38, -0.294], [-6.212, -3.586, 0.294], [-1.553, 4.483, 0.294], [-4.659, -0.897, 0.294], [-6.212, 1.793, 0.294], [-1.553, -0.897, 0.294], [-3.106, 1.793, 0.294], [-4.659, 4.483, 0.294], [-6.212, -3.586, 2.193], [-1.553, 4.483, 2.193], [-4.659, -0.897, 2.193], [-6.212, 1.793, 2.193], [-1.553, -0.897, 2.193], [-3.106, 1.793, 2.193], [-4.659, 4.483, 2.193], [-4.659, -2.69, 2.781], [-6.212, 0.0, 2.781], [-3.106, 0.0, 2.781], [-4.659, 2.69, 2.781], [0.0, 0.0, 2.781], [-1.553, 2.69, 2.781], [-3.106, 5.38, 2.781], [-4.657, -2.689, 4.695], [-6.211, -0.002, 4.697], [-3.105, -0.001, 4.694], [-4.656, 2.69, 4.698], [0.0, 0.001, 4.697], [-1.551, 2.69, 4.695], [-3.105, 5.38, 4.694], [-6.21, -3.584, 5.263], [-1.554, 4.483, 5.264], [-4.656, -0.897, 5.265], [-6.211, 1.793, 5.261], [-1.553, -0.898, 5.264], [-3.102, 1.791, 5.262], [-4.657, 4.485, 5.264], [-3.1, 1.788, 7.178], [-1.552, -0.898, 7.181], [-1.556, 4.483, 7.181], [-4.655, 4.486, 7.182], [-6.208, -3.583, 7.18], [-6.21, 1.793, 7.176], [-4.654, -0.898, 7.184], [-4.652, 2.688, 7.732], [0.0, 0.002, 7.738], [-6.212, -0.002, 7.738], [-3.104, 5.382, 7.759], [-1.551, 2.69, 7.749], [-4.655, -2.691, 7.753], [-3.101, -0.002, 7.757], [-4.65, 2.689, 9.643], [-0.003, 0.003, 9.653], [-6.212, -0.005, 9.655], [-1.554, 2.691, 9.668], [-3.107, 5.385, 9.689], [-4.656, -2.692, 9.68], [-3.102, -0.005, 9.685], [-6.211, 1.794, 10.236], [-4.656, 4.47, 10.273], [-4.666, -0.899, 10.264], [-1.552, 4.48, 10.276], [-6.217, -3.582, 10.274], [-3.103, 1.793, 10.276], [-1.545, -0.887, 10.293], [-7.34, 3.01, 12.574], [-4.713, 2.212, 12.531], [-6.748, 0.346, 12.64], [-2.686, 3.981, 12.805], [-5.317, 4.868, 12.877], [-2.123, 1.275, 12.838], [-6.298, -2.318, 12.8], [-3.157, 6.614, 12.978], [-4.167, -0.477, 12.893], [-5.449, -4.265, 15.241], [-1.74, 2.839, 15.28], [-4.661, 1.692, 15.258], [-1.402, 6.109, 15.322], [-4.054, 4.857, 15.368], [-2.292, -0.142, 15.381], [-5.231, -1.31, 15.326], [-6.421, 2.102, 17.468], [-3.542, 3.087, 17.484], [-4.404, -2.936, 17.51], [-0.762, 4.343, 17.51], [-3.114, 6.31, 17.655], [-4.119, 0.078, 17.524], [-1.046, 1.259, 17.509], [-5.279, 3.472, 19.689], [-2.494, 4.435, 19.753], [-3.472, -1.499, 19.777], [-5.902, 0.438, 19.693], [-0.34, -0.296, 19.785], [-2.899, 1.409, 19.687], [-6.224, -2.664, 19.735]]}}], "notes_on_the_results": {"notes": ["in cell 2 the thin contact has sheared, changed its structure or lost its order, as most atoms in its middle have left its crystal's sites, and the interface energy includes what that gained"]}, "run_times": ["structure search with the learned potential PET-MAD, 5 runs (72 to 192 atoms): 527 to 1,077 s each on 16 vCPUs (AMD EPYC).", "r²SCAN relaxation in our DFT code, 4 runs (72 to 192 atoms): 113 to 245 s each on 16 vCPUs (AMD EPYC).", "r²SCAN single point in our DFT code (72 atoms): 184 s on 16 vCPUs (Intel Xeon).", "r²SCAN single point in our DFT code, 3 runs (119 to 192 atoms): 134 to 303 s each on 16 vCPUs (Intel Xeon)."]}